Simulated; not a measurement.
{"formula": "TiPd9Al2", "space_group": "P4/mmm", "property": "orbital make-up of the electronic states", "method": {"name": "r²SCAN, with Löwdin's projections of the states", "program": "our DFT code", "known_error": "In our tests on 61 crystals, our DFT code and VASP agreed within 0.05 eV on a centre and 1 point on a share nine times in ten, but another choice of orbitals often changes a share by 10 to 60% of itself, and typically moves a centre by 0.1 eV, or by 0.3 for an early metal's d and 0.7 for a metal's p."}, "notes": ["Our DFT code projects the states on free atoms' orbitals, made orthogonal by Löwdin's method, and our own script averages over energy, so counts and shares are approximate.", "A shell's centre is the mean energy of the middle 80% of its filled states, over all its element's atoms, and its marks are the means around their 10% and 90% points. Its count includes its share of the bonds, so a formally empty shell has one too.", "Energies are from the Fermi level, and states are counted down to −12 eV, or −17 for Ti 3d and Al 3p. A shell may have gaps between its marks, so its centre is a mean and needn't be a level. Weight in a distant band can pull a mark far out, and the centre too.", "Densities of states are of both spins, and are converged to about 5%, except beside narrow peaks and in dips. Those at the Fermi level are averaged over about 0.1 eV, so beside a steep edge they take in its tail.", "The rest of the states lies in shells that aren't named, such as most elements' outer s, or in no orbital, as between the atoms. Most metals' empty p shells aren't projected on, so their neighbours' counts and shares take in part of that weight."], "structure": {"cell": {"a": 3.891, "c": 11.569}, "sites": [["Ti", "1a", 0, 0, 0], ["Pd", "1c", 0.5, 0.5, 0], ["Pd", "2e", 0, 0.5, 0.5], ["Pd", "2h", 0.5, 0.5, 0.3327], ["Pd", "4i", 0, 0.5, 0.1663], ["Al", "2g", 0, 0, 0.3381]], "relaxed_in": "r²SCAN", "starting_structure": "a calculated one from the Alexandria database"}, "values": {"filled_shells": {"Ti 3d": {"electrons_per_atom": 2.7, "centre_eV": -2.47, "lower_mark_eV": -4.9, "upper_mark_eV": -0.4}, "Pd 4d": {"electrons_per_atom": 9.3, "centre_eV": -2.93, "lower_mark_eV": -4.9, "upper_mark_eV": -0.9}, "Al 3p": {"electrons_per_atom": 1.9, "centre_eV": -3.9, "lower_mark_eV": -5.9, "upper_mark_eV": -1.2}}, "states_at_the_fermi_level_per_eV_per_atom": 0.6, "mean_states_per_eV_per_atom_in_ranges_from_the_fermi_level": {"−1.5 to 0 eV": 1.05, "−0.3 to 0 eV": 0.84, "0 to 0.3 eV": 0.37, "0 to 1.5 eV": 0.48}, "shares_at_the_fermi_level_percent": {"Pd 4d": 71, "Ti 3d": 9, "Al 3p": 4, "the rest": 16}, "states_at_the_fermi_level_per_eV_per_atom_of_its_element": {"Ti 3d": 0.64, "Pd 4d": 0.57, "Al 3p": 0.15}}, "ground_state": {"method": "r²SCAN", "program": "our DFT code", "energy_above_hull_meV_per_atom": 19, "magnetic_order": "none"}, "notes_on_the_results": {"notes": ["Within 1.5 eV of the Fermi level the density of states, per eV and atom and averaged over about 0.1 eV, is highest (1.50) at the lower end of that range. Within 1.5 eV of the Fermi level it is lowest (0.12) at +0.50 eV."]}, "run_times": {"this_property": ["Our DFT code, r²SCAN single point with density of states (12 atoms, 243 k-points, 1,734-point k-mesh for the density of states): 20 s on 16 vCPUs (AMD EPYC)."]}}